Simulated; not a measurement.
{"formula": "NbB", "space_group": "Cmcm", "property": "sound speeds, the Debye temperature, and rough estimates of the thermal conductivity", "method": {"name": "Christoffel's equation for sound, starting from the crystal as relaxed in revTPSS", "program": "VASP 6.6.1", "run_in": "revTPSS", "by_quantity": ["Debye temperature, longitudinal speed of sound, transverse speed of sound: revTPSS, from the elastic constants"], "in_general": "The elastic constants, from strained cells in the ground state's own method, give the speeds and the Debye temperature. Cahill's model gives the conductivity of a glass, and Slack's formula a rough one for the crystal, with no scattering calculated and the anharmonicity guessed from Poisson's ratio. In our test on 51 measured crystals, with r²SCAN's elastic constants, Slack's was typically off by a factor of 2.6, either way. The ground state's own program gives the stresses. Our own scripts fit the elastic constants to them, and apply the published formulas."}, "values": {"longitudinal_sound_speed_of_a_polycrystal_in_km/s": 8.62, "shear_sound_speed_of_a_polycrystal_in_km/s": 5.32, "Debye_mean_of_the_sound_speeds_in_km/s": 5.86, "highest_sound_speed_in_any_direction_in_km/s": 9.03, "lowest_sound_speed_in_any_direction_in_km/s": 4.82, "acoustic_impedance_of_a_polycrystal_in_MRayl": 65.7, "Debye_temperature_from_the_elastic_constants_in_K": 777, "least_lattice_thermal_conductivity_at_300_K_by_Cahill's_model_in_W/(m_K)": 1.52, "lattice_thermal_conductivity_at_300_K_by_Slack's_formula_in_W/(m_K)": null}, "structure": {"cell": {"a": 3.285, "b": 8.707, "c": 3.158}, "sites": [["Nb", "4c", 0, 0.1453, 0.25], ["B", "4c", 0, 0.4411, 0.25]], "relaxed_in": "revTPSS", "starting_structure": "a measured one from the Crystallography Open Database"}, "notes_on_the_results": {"notes": ["Sound, from the elastic constants by VASP's revTPSS: in a polycrystal 8.62 km/s lengthwise and 5.32 in shear, from a bulk modulus of 279 GPa, a shear modulus of 216 GPa and a density of 7.63 g/cm³. Its acoustic impedance is 65.7 MRayl.", "The three waves' speeds in km/s are 8.15, 5.91 and 5.46 along a; 8.56, 5.46 and 5.17 along b; 8.54, 5.91 and 5.17 along c. Over all directions they range from 4.82 to 9.03.", "Debye temperature: 777 K, from a mean speed of 5.86 km/s, which is over the single crystal's directions and weights the slowest waves most.", "Cahill's model gives 1.52 W/(m K) at 300 K for the conductivity that its lattice would have as a glass, which is roughly the least that it could have.", "In revTPSS it is a metal, whose electrons carry and scatter heat, so Slack's estimate is left out."]}, "run_times": {"this_calculation": ["The learned potential PET-OMat, finite-difference Hessian to precondition DFT's relaxation, 6 runs (4 atoms): 12 to 14 s each on 4 vCPUs (AMD EPYC), summing to 78 s.", "VASP, revTPSS relaxation in a fixed cell for the elastic constants, 6 runs (4 atoms, 11,132 k-points, 3 steps): 9.5 to 24 min each on 32 vCPUs, summing to 89 min.", "Together these used 47 vCPU-hours."]}}